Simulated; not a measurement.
{"formula": "Ba2SrV2O8", "space_group": "R3m", "property": "refractive index and optical absorption", "method": {"name": "r²SCAN by independent particles, moved to HSE06's gap, without excitons, local fields, phonons or spin–orbit coupling", "program": "dft", "known_error": "In our tests on 54 crystals with direct gaps over 1.2 eV, it missed the refractive index measured below the gap by 3% on average, while Abbe numbers were about a quarter too high, and absorption near the edge was often only half the measured."}, "notes": ["The onsets share the error of HSE06's gap. In our tests on 35 oxides of early transition metals to which it gave over 4 eV, HSE06's gap was always wider than the measured one, mostly an edge of absorption, by 1.0 eV on average.", "Coordinates of k are in the reciprocal axes of the conventional cell.", "The remaining notes are on the crystal's structure and ground state.", "In our tests on thirteen oxides of pentavalent V, the gap in r²SCAN was from 13% narrower than the measured one to 30% wider, and more often wider."], "values": {"refractive_index_at_long_wavelengths": 1.96, "electronic_permittivity": 3.84, "refractive_index_at_589_nm": 2.0, "refractive_index_at_589_nm_by_polarisation": {"across c": 1.99, "along c": 2.02}, "birefringence_at_long_wavelengths": 0.022, "birefringence_at_589_nm": 0.024, "abbe_number": 33, "onset_of_direct_absorption_at_1_per_μm_eV": 5.5, "onset_above_band_gap_eV": 0.15, "onset_of_direct_absorption_at_10_per_μm_eV": 5.54, "direct_absorption_at_589_nm_per_μm": 0, "efficiency_of_an_ideal_solar_cell_0.5_μm_thick_by_direct_absorption_percent": 0.0}, "structure": {"cell": {"a": 5.728, "c": 20.931}, "sites": [["Ba", "3a", 0, 0, 0], ["Ba", "3a", 0, 0, 0.2041], ["Sr", "3a", 0, 0, 0.4094], ["V", "3a", 0, 0, 0.6121], ["V", "3a", 0, 0, 0.7957], ["O", "3a", 0, 0, 0.5304], ["O", "3a", 0, 0, 0.8766], ["O", "9b", 0.1628, 0.8372, 0.7687], ["O", "9b", 0.1714, 0.8286, 0.3075]], "relaxed_in": "r²SCAN", "starting_structure": "a calculated one from the Materials Project"}, "ground_state": {"method": "r²SCAN", "program": "dft", "energy_above_hull_meV_per_atom": 9, "magnetic_order": "none"}, "notes_on_the_results": {"notes": ["Every transition is moved up by 1.21 eV, which makes the least direct gap 5.50 eV, as in HSE06. The band gap in HSE06 is 5.35 eV, and without phonons nothing is absorbed between the two.", "The transition across r²SCAN's least direct gap, at the zone-boundary point k = (0.5, 0, 0.5), is weak: its Kane energy 2|p|²/m is 0.54 eV, as a mean over polarisations (0.21 across c and 1.2 along c). The first transition at that point whose mean Kane energy is 1 eV or more lies 1.62 eV higher. But absorption is strong just above that gap, so the transition across the least direct gap doesn't describe the edge.", "Up to 13 eV, the mean ε₂, smoothed, has peaks of 5.4 at 6.0 eV, 5.0 at 7.5 eV, 6.9 at 9.0 eV and 2.9 at 11.3 eV."]}, "run_times": {"this_property": ["HSE06 single point with band energies (13 atoms, 36 k-points, bands at 3 k-points): 24 s on 16 vCPUs (AMD EPYC).", "r²SCAN single point with independent-particle optics, 2 runs (13 atoms, 108 k-points): 25 s (1 k-point for the optics, 49 empty bands) and 4.4 min (67 empty bands) on 4 vCPUs (AMD EPYC).", "Together these used 26 vCPU-minutes."]}}